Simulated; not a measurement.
{"formula": "NbPdPt", "space_group": "Pmmm", "property": "electric field gradients and quadrupole couplings", "method": {"name": "r²SCAN", "program": "our DFT code", "known_error": "These runs use's own PAW data, which differ from the ground state's."}, "notes": ["The gradients are for atoms at rest. Vzz is the tensor's principal value of largest size. A coupling is the size of eQVzz/h, for the isotope's tabulated quadrupole moment Q (Stone, IAEA, INDC(NDS)-0833, 2021). A site's number counts its element's sites in the structure's order.", "Spin–orbit coupling is left out, which can move the gradients at and beside Pt. In our tests it moved some heavy elements' by next to nothing, and Bi's in Bi₂Se₃ by over half.", "We haven't compared a gradient at Pt with measurement, so the known error doesn't cover it."], "caution": "Some of these results are doubtful; see the notes after them.", "structure": {"cell": {"a": 2.821, "b": 3.946, "c": 8.458}, "sites": [["Nb", "1a", 0, 0, 0], ["Nb", "1h", 0.5, 0.5, 0.5], ["Pd", "2q", 0, 0, 0.3364], ["Pt", "2t", 0.5, 0.5, 0.1675]], "relaxed_in": "r²SCAN", "starting_structure": "a calculated one from the Open Quantum Materials Database"}, "values": {"sites": {"Nb1": {"Vzz_1e21_V_per_m2": -3.25, "asymmetry": 0.12, "isotope": "93Nb", "quadrupole_coupling_size_MHz": 25.2, "highest_NQR_line_MHz": 4.19}, "Nb2": {"Vzz_1e21_V_per_m2": 5.18, "asymmetry": 0.3, "isotope": "93Nb", "quadrupole_coupling_size_MHz": 40.1, "highest_NQR_line_MHz": 6.63}, "Pd": {"Vzz_1e21_V_per_m2": 4.36, "asymmetry": 0.35, "isotope": "105Pd", "quadrupole_coupling_size_MHz": 69.6, "highest_NQR_line_MHz": 20.4}, "Pt": {"Vzz_1e21_V_per_m2": 8.41, "asymmetry": 0.05, "Vzz_axis": "along b"}}}, "ground_state": {"method": "r²SCAN", "program": "our DFT code", "energy_above_hull_meV_per_atom": 32, "magnetic_order": "none"}, "notes_on_the_results": {"notes": ["By Löwdin's projections in our DFT code, Pt's d orbitals hold 8.92 electrons, and dxy + dx²−y² − (dxz + dyz)/2 − dz² is +0.02, with z along the axis of Vzz. These counts move charge from anions to cations, so they compare only between sites with like neighbours, and to about 0.03 electron. A positive imbalance makes Vzz more positive, but uneven p orbitals, which aren't counted, often outweigh it.", "The gradient at Pd and Pt is what is left of large parts that cancel. In our repeats of gradients over 0.3 × 10²¹ V/m² that passed our other checks, our DFT code's and VASP's sizes differed by over a quarter at 3 of 36 sites of Pd.", "At Nb1, Nb2 and Pd, a coarser mesh of k-points may change the gradient by up to a quarter, or by 0.04 × 10²¹ V/m² where it is small.", "The remaining notes are on the crystal's structure and ground state.", "The crystal lies 32 meV per atom above another structure of this formula, one from OQMD in space group Cmcm."]}, "run_times": {"this_property": ["Our DFT code, r²SCAN single point with electric field gradients (6 atoms, 4,116 k-points): 81 s on 4 vCPUs (Intel Xeon).", "Our DFT code, r²SCAN single point with electric field gradients on a coarser k-mesh as a check (6 atoms, 2,028 k-points): 33 s on 4 vCPUs (Intel Xeon).", "Our DFT code, r²SCAN single point (6 atoms, 936 k-points): 35 s on 4 vCPUs (Intel Xeon).", "Together these used 9.9 vCPU-minutes."]}}